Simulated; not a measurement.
{"formula": "Fe2CuAl3", "space_group": "P4/mmm", "property": "magnetic ground state among collinear orders", "method": {"name": "r²SCAN", "program": "dft", "known_error": "On metals of V to Ni other than oxides and halides in our tests, it told rightly whether a magnet has a net moment or is an antiferromagnet in 82 of 96, made strong magnets' net moments 14% too large on average, and gave moments to 13 of 22 that have no magnetic order. Its competing phases and elements may have used any of our builds. Put on one zero, their energies agreed within 0.13 meV per atom in nine of ten, but about one magnetic run in fifty ended in another state."}, "notes": ["The moments are spins alone, and a site's is that within a sphere whose radius is about 0.4 of its atom's shortest bond.", "r²SCAN puts the magnetic metals Cr, Fe and Co too low in energy beside many of their compounds, so one that has been made can seem unstable, most of all where that element is among its competing phases.", "Plain r²SCAN's moments in the antiferromagnetic metals that we tested were about right where the measured ones are large, but 1 to 2 μB too high where those are about 2 μB or less. Plain r²SCAN also gives moments, small or large, to many metals that have no magnetic order."], "caution": "Some of these results are doubtful; see the notes after them.", "structure": {"cell": {"a": 2.931, "c": 8.621}, "sites": [["Fe", "2g", 0, 0, 0.3331], ["Cu", "1a", 0, 0, 0], ["Al", "1d", 0.5, 0.5, 0.5], ["Al", "2h", 0.5, 0.5, 0.1787]], "relaxed_in": "r²SCAN", "starting_structure": "a calculated one from the Alexandria database"}, "values": {"magnetic_order": "antiferromagnetic", "kind_of_order_is_decided_in_this_method": true, "net_moment_μB_per_formula_unit": 0.0, "site_moments_μB": {"Fe": [1.63, -1.63]}, "list_of_orders": [{"order": "the ground state's order (spins opposed in none of the Fe–Fe pairs at 2.88 Å, all at 2.93 Å and none at 5.74 Å)", "energy_meV_per_magnetic_atom": -127}, {"order": "spins opposed in all of the Fe–Fe pairs at 2.88 Å, all at 2.93 Å and none at 5.74 Å", "energy_meV_per_magnetic_atom": -108}, {"order": "spins opposed in all of the Fe–Fe pairs at 2.88 Å, all at 2.93 Å and all at 5.74 Å", "energy_meV_per_magnetic_atom": -106}, {"order": "spins opposed in none of the Fe–Fe pairs at 2.88 Å, all at 2.93 Å and all at 5.74 Å", "energy_meV_per_magnetic_atom": -85}, {"order": "parallel spins", "energy_meV_per_magnetic_atom": 0}]}, "ground_state": {"method": "r²SCAN", "program": "dft", "energy_above_hull_meV_per_atom": 44}, "notes_on_the_results": {"notes": ["By their coarse meshes of k-points, the list's energies can be several meV off.", "Spins are parallel out to 2.88 Å, and opposed in all of the Fe–Fe pairs at 2.93 Å and in all at 4.11 Å. The spins form alternating (110) layers, 2.1 Å apart.", "This is the lowest state found from 26 collinear starts. The list's distances and energies, per Fe, are from rougher runs with fewer k-points, on one structure close to the final one. With the two compared states relaxed and with the full k-points, this state lies 62 meV per Fe below parallel spins. The list leaves out further states, from −60 up."]}}